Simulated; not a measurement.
{"formula": "Zn2GaO2N", "space_group": "Cmc2_1", "property": "point defect", "of": {"defect": "interstitial H"}, "method": {"name": "HSE06 supercell at one k-point, with the atoms held where r²SCAN left them after a search in PBEsol, and corrected for its size", "program": "VASP 6.6.1, with our DFT code for the band gap and the permittivities, and pydefect 0.10.1 for the correction", "known_error": "Hydrogen's levels were 0.09 eV from measured ones on average in eight semiconductors."}, "notes": ["Charges from +1 to −1 were calculated, in a supercell of 72 atoms whose images lie 9.6 Å apart. There, at one mean-value k-point, away from Γ, VASP relaxed twelve defect structures with PBEsol, and then, with r²SCAN, the best at each charge that the defect held. A relaxation stops, often at its first step in the second functional, once it is predicted to gain under 4 meV more in the first or 8 meV in the second, and that gain is counted. One that runs out of steps may have up to 50 meV left. The size correction (after Kumagai and Oba) uses a static permittivity of 9.2 to 10.6 by axis.", "Only its likeliest places were calculated, so a lower one may have been missed. Only the nearest neighbours are listed, so longer bonds may be left out.", "The remaining notes are on the crystal's structure and ground state.", "The gap of an oxide of Zn, Cd, In or tetravalent Sn in r²SCAN is often half the real one."], "caution": "Some of these results are doubtful; see the notes after them.", "structure": {"cell": {"a": 9.607, "b": 5.59, "c": 5.229}, "sites": [["Zn", "8b", 0.1613, 0.1707, 0], ["Ga", "4a", 0, 0.3443, 0.4941], ["O", "8b", 0.1602, 0.1729, 0.6118], ["N", "4a", 0, 0.3433, 0.1331]], "relaxed_in": "r²SCAN", "starting_structure": "a calculated one from the Alexandria database"}, "values": {"host_band_gap_eV": 2.64, "stable_charges": [1, 0], "transition_levels": [{"charges": "+1/0", "above_valence_band_eV": 2.61, "below_conduction_band_eV": 0.03, "kind": "shallow donor"}]}, "ground_state": {"method": "r²SCAN", "program": "our DFT code", "energy_above_hull_meV_per_atom": 18, "magnetic_order": "none"}, "notes_on_the_results": {"notes": ["VASP then ran HSE06 on two of the defect's structures and on the perfect cell, with the atoms held. Those are the states that were stable in r²SCAN or might become so, and the hybrid hasn't tested any other charge. The valence-band top is the perfect cell's highest level, moved by r²SCAN's step from its k-point to the true top, and the gap of 2.6 eV is HSE06's by our DFT code.", "As the Fermi level rises through the gap, the defect's charge goes from +1 to 0. (+1/0) is shallow: no deeper state of its electron was found, and a hydrogen-like model with a calculated band mass of 0.2 free-electron masses binds it by roughly 0.028 eV. No negative state was found to be stable in the gap.", "Counting from the valence-band top, the study from r²SCAN's energies, in the same gap, has (+1/0) shallow, about 0.028 eV from the conduction-band bottom by a hydrogen-like model.", "At a charge of +1, it has 1 N at 1.04 Å.", "In HSE06 some of the charge is in a band at a charge of 0, so that state is left out.", "These further numbers aren't settled. A state at a charge of 0 isn't counted, since some of the charge is in a band. If it is counted, then by HSE06's own states, at +1 and 0, (+1/0) lies 0.53 eV inside the conduction band. The energy of so spread an electron depends on the cell. At its one k-point, the perfect crystal's lowest empty level lies 0.96 eV above the conduction-band bottom, and the electron gains up to 0.16 eV by exchange with itself.", "A shallow level's depth isn't the hybrid's own, since the model takes its mass and permittivity from the study in r²SCAN. HSE06 often makes so wide a gap too narrow, by a few tenths of an eV or, in the widest, by over 2 eV, so levels may lie further from one edge or both than is given, and one just inside the true gap may be missed."]}, "run_times": {"this_property": ["Our DFT code, r²SCAN single point (12 atoms, 72 k-points): 18 s on 4 vCPUs (AMD EPYC 7R43).", "Our DFT code, HSE06 single point (12 atoms, 64 k-points): 21 s on 16 vCPUs (AMD EPYC).", "Our DFT code, r²SCAN single point with band energies (12 atoms, 126 k-points, bands at 4 k-points): 10 s on 4 vCPUs (Intel Xeon Platinum 8375C).", "Our DFT code, r²SCAN DFPT Γ-point phonons, permittivity and Born charges with their ground state (12 atoms, 5×5×5 k-mesh, further k-points of its own for the field's response): 4.1 min on 4 vCPUs (Intel Xeon Platinum 8488C).", "pydefect, finite-size charge corrections, 13 runs: 2 to 3 s each on 4 vCPUs (AMD EPYC), summing to 29 s.", "Its runs, timed or not, include those on the perfect crystal, and the semilocal search for the defect's structures."]}}